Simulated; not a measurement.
{"formula": "FeTi2(PO4)3", "space_group": "R-3c", "property": "Bader charges", "method": {"name": "r²SCAN+U (U = 2.5 eV on Fe and 1.4 eV on Ti), with Bader's analysis of the density", "program": "our DFT code", "known_error": "In our tests on over 100 crystals, our DFT code's and VASP's mean charges of an element differed by 0.01 e in the median, and by about 0.3 e at most, in perchlorates, where our DFT code's match a calculation with all the electrons."}, "notes": ["A Bader charge is not an oxidation state: in a salt it's usually smaller, and in an alloy it also counts how the atoms share the space.", "Our own script averages the atoms' charges, and gives any maximum of the density on a bond between two like atoms of a non-metal or metalloid to those atoms.", "The remaining notes are on the crystal's structure and ground state.", "In our tests on oxides, the gap in r²SCAN with a U missed measured ones by 0.5 eV on average, and was about as often too wide as too narrow.", "r²SCAN+U can choose the wrong magnetic order, or give one to a crystal that really has none."], "caution": "The crystal's structure or ground state is in some doubt; see the notes after the results.", "values": {"mean_charges_e": {"Fe": 1.58, "Ti": 2.34, "P": 3.91, "O": -1.5}, "mean_basin_volumes_Å3": {"Fe": 10.9, "Ti": 7.3, "P": 2.8, "O": 15.4}}, "structure": {"cell": {"a": 8.633, "c": 20.573}, "sites": [["Fe", "6b", 0, 0, 0], ["Ti", "12c", 0, 0, 0.1433], ["P", "18e", 0.2938, 0, 0.25], ["O", "36f", 0.0071, 0.1965, 0.3107], ["O", "36f", 0.0184, 0.1852, 0.9241]], "relaxed_in": "r²SCAN+U (U = 2.5 eV on Fe and 1.4 eV on Ti)", "starting_structure": "a calculated one from the Materials Project"}, "ground_state": {"method": "r²SCAN+U", "program": "our DFT code", "energy_above_hull_meV_per_atom": 12, "magnetic_order": "ferromagnetic", "kind_of_order_is_decided_in_this_method": false}, "notes_on_the_results": {"notes": ["The remaining notes are on the crystal's structure and ground state.", "The magnetic order is undecided, since the lowest states are too close to rank with confidence."]}, "run_times": {"this_property": ["Our DFT code, r²SCAN+U single point with Bader charges (36 atoms, 108 k-points, spin-polarised): 51 s on 16 vCPUs (AMD EPYC)."]}}